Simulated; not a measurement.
{"formula": "LaOCl", "space_group": "P4/nmm", "property": "an insulator's quasiparticle gap, as photoemission measures it", "method": {"name": "G₀W₀, starting from the crystal as relaxed in r²SCAN", "program": "dft", "settings": {"start": "PBE"}, "as_run": ["G₀W₀ from PBE, by the DFT code, on the structure that r²SCAN relaxed in the DFT code, with the screening's full dependence on frequency and without spin–orbit coupling or phonons. G₀W₀'s gap includes the effect of the self-energy's off-diagonal terms."], "by_quantity": ["band gap, least direct gap: G₀W₀ from PBE"], "in_general": "One step of many-body perturbation theory corrects a starting functional's band edges for screened exchange and correlation. Excitons, phonons and spin–orbit coupling, which usually lower absorption edges, are left out. Started from r²SCAN it averaged 0.1 eV above 24 simple solids' measured gaps, and started from HSE06 0.3, scattering by 0.2. Those tests extrapolated the basis, where this calculation takes the DFT code's correction for it, and their errors needn't hold where compact d or f levels form a band edge. None of these tests had the self-energy's off-diagonal terms. The DFT code calculates the quasiparticle levels. Our own scripts extrapolate them in k-points, apply the DFT code's correction for the incomplete basis and the effect of its off-diagonal terms, interpolate the corrections onto the crystal's denser bands, and for heavy atoms may estimate spin–orbit coupling from its effect in r²SCAN.", "caveats": ["One step of GW depends on its start. From PBE it usually leaves gaps too narrow, most with shallow filled d levels, or where it more than doubles PBE's gap."]}, "caution": "Some of these results are doubtful; see the notes after them.", "values": {"band_gap_by_G₀W₀_from_PBE_in_eV": 6.3, "least_direct_gap_by_G₀W₀_from_PBE_in_eV": 6.33, "excess_of_the_least_direct_gap_over_the_band_gap_by_G₀W₀_from_PBE_in_eV": 0.03}, "structure": {"origin_choice": 2, "cell": {"a": 4.119, "c": 6.947}, "sites": [["La", "2c", 0.25, 0.25, 0.1744], ["O", "2a", 0.75, 0.25, 0], ["Cl", "2c", 0.25, 0.25, 0.6317]], "relaxed_in": "r²SCAN", "starting_structure": "a measured one from the Crystallography Open Database"}, "notes_on_the_results": {"notes": ["G₀W₀ from PBE, by the DFT code, on the structure that r²SCAN relaxed in the DFT code, with the screening's full dependence on frequency and without spin–orbit coupling or phonons. G₀W₀'s gap includes the effect of the self-energy's off-diagonal terms.", "Band gap by G₀W₀: 6.30 eV, indirect, from a point near k = (0.23, 0, 0.5) to Γ. The least direct gap is 6.33 eV, at Γ. Other k-points, in another valley or along a flat band, lie so near an edge in energy that whether the gap is direct is too close to tell. Taken at face value, the valence band is about as high at a point near k = (0.14, 0.14, 0) as at a point near k = (0.23, 0, 0.5). In r²SCAN the valence-band top is at Γ, where G₀W₀'s band is too near its own top to tell which is higher. Here k is in the reciprocal axes of the conventional cell.", "In PBE, G₀W₀'s two edge states lie 4.07 eV apart. With bare exact exchange in place of PBE's exchange and correlation they would lie 16.6 eV apart, so screening and the bands' mixing together take back 10.3 eV. The quasiparticles' weights Z are 0.76 at the top and 0.79 at the bottom.", "Convergence: 64 k-points, with the screening and the empty bands cut off at 100 eV, give an unconverged 6.84 eV between the two states that form the edges once the basis is corrected, but before the bands mix. Extrapolating the mesh, from 32 and 64 points, changes that by 0.00 eV. The DFT code's own correction for the incomplete basis, taken from two further runs on that finer mesh, one without it and one with it and with the program's own choice of bands and screening cutoff, changes it by +0.02 eV. The self-energy's off-diagonal terms, which let the bands mix, are from one more run on that mesh, with more bands, and change the gap by −0.55 eV. An edge lies between the mesh's points, where the correction is interpolated. The numerical error is about ±0.26 eV, mostly from the basis. That error's share from the basis isn't measured for this crystal, but is taken as 40% of the correction, and at least 0.25 eV. That of the mixing is taken as 1% of the gap.", "PBE can mix the empty f levels of La with the d levels, which the off-diagonal terms can undo. The weights Z, the gaps between the same states and any remark on the bands' order are for the states before they mix. The compact f levels of La converge very slowly with the basis in GW, so where they form a band edge, the gap rests on the DFT code's correction for that basis, and may be off by a few tenths of an eV. Spin–orbit coupling narrows r²SCAN's gap by 0.04 eV.", "The self-energy's off-diagonal terms, which G₀W₀ usually leaves out, are included here."], "on_the_method": {"caveats": ["PBE can mix the empty f levels of La with the d levels, which the off-diagonal terms can undo. The weights Z, the gaps between the same states and any remark on the bands' order are for the states before they mix. The compact f levels of La converge very slowly with the basis in GW, so where they form a band edge, the gap rests on the DFT code's correction for that basis, and may be off by a few tenths of an eV.", "The self-energy's off-diagonal terms, which G₀W₀ usually leaves out, are included here.", "An edge lies between the mesh's points, where the correction is interpolated. The numerical error is about ±0.26 eV, mostly from the basis. That error's share from the basis isn't measured for this crystal, but is taken as 40% of the correction, and at least 0.25 eV. That of the mixing is taken as 1% of the gap."], "uncertainty_of_the_calculation": {"band gap": "0.26 eV"}}}, "run_times": {"this_calculation": ["G₀W₀@PBE quasiparticle energies with their ground state, 2 runs (6 atoms, 292 bands, 100 eV screening cutoff): 67 s (32 k-points) and 3.0 min (64 k-points) on 4 vCPUs (AMD EPYC).", "G₀W₀@PBE quasiparticle energies without the basis correction, with their ground state (6 atoms, 64 k-points, 292 bands, 100 eV screening cutoff): 45 s on 4 vCPUs (Intel Xeon).", "G₀W₀@PBE quasiparticle energies with the basis correction, with their ground state (6 atoms, 64 k-points, 216 bands, 100 eV screening cutoff): 44 s on 4 vCPUs (Intel Xeon).", "G₀W₀@PBE quasiparticle energies with the basis correction and off-diagonal terms, with their ground state (6 atoms, 64 k-points, 257 bands, 100 eV screening cutoff): 1.8 min on 4 vCPUs (Intel Xeon).", "r²SCAN single point with band energies, 2 runs (6 atoms, 72 k-points): 3 s (bands at 11 k-points) and 7 s (bands at 1 k-point) on 4 vCPUs.", "r²SCAN+SOC single point with band energies (6 atoms, 72 k-points, with a search for the band edges over many further k-points): 12 s on 16 vCPUs (Intel Xeon).", "Together these used 34 vCPU-minutes."]}}